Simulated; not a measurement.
{"formula": "SiC", "space_group": "F-43m", "property": "a dopant's or impurity's charge states, levels and formation energy", "of": {"defect": "Ta on Si's site"}, "series": ["Guests on Si's site in SiC (F-43m)", "Ta on Si's site in different crystals"], "results": {"r²SCAN": {"method": {"name": "r²SCAN supercell at one k-point, searched from several starting structures in PBEsol, corrected for its size, and set against HSE06's band edges, with the energies of the states that are stable or nearly so from a larger supercell of 144 atoms", "program": "VASP 6.6.1 for the supercells and the alignment of the band edges, and our DFT code for the host's permittivities, gap in HSE06 and competing phases, with our own scripts for the search, the relaxations and the size correction", "known_error": "As it's run here, against 33 measured levels of 4d and 5d metals on a site (21 in Si or Ge), this method was 0.18 eV off on average, or 14% of the gap (35% at worst), and mostly too high, where guessing mid-gap is 26% off. Any that it didn't find in the gap (5) count as at its edge. That passed our mark. The tests of the method as it's run here weren't blind: the calculation, and our rules for which values count, were refined after results on those cases had been seen, though nothing was fitted to them. Formation energies were checked only for 8 interstitial 3d metals in Si, and were 0.43 eV (16%) from measured ones on average, and mostly too low.", "formation_energies": "They are VASP's, all lowered by 0.05 eV, which is our DFT code's difference from it on single points at a charge of +1, each with its own elements. That is because VASP's PAW files here are lighter."}, "values": {"host_band_gap_in_HSE06_eV": 2.23, "stable_charges": [1, 0], "further_charges_may_be_stable": true, "transition_levels": [{"charges": "+1/0", "rests_on": "a hydrogen-like model with r²SCAN's band mass", "above_valence_band_eV": 2.19, "below_conduction_band_eV": 0.04, "kind": "shallow donor"}], "formation_energy_with_fermi_level_at_valence_band_top_eV": {"+1": 1.54, "0": 3.72}, "formation_energy_with_fermi_level_in_mid_gap_eV": 2.65, "growth_for_these_energies": {"favours_the_defect": "most", "chemical_potentials_from_elements_at_0_K_eV": {"Ta": -1.35, "Si": -0.59}, "in_equilibrium_with": ["solid TaC from the Materials Project"]}}, "bader_charges": {"method": "Bader's partition of r²SCAN's density in our DFT code, on VASP's structures and spins, in units of e. They are usually much smaller than formal charges.", "by_the_cell's_charge": {"+1": {"guest": 2.15, "atom_that_it_replaces": 2.89, "nearest_neighbours": [{"element": "C", "count": 4, "mean_charge": -2.56, "in_the_perfect_crystal": -2.89}]}}}, "second_code": {"method": "Our DFT code repeated the stable states in r²SCAN as single points on VASP's structures and spins, with its own PAW files and its own energies of the elements. It then searched each for a lower electronic state, with the spin free and the atoms held. The structures, the band edges, any change in a larger supercell and any hydrogen-like estimate are taken from the first calculation, so those aren't checked.", "formation_energy_from_the_elements_in_mid_gap": {"VASP_eV": 1.93, "dft_eV": 1.88, "difference_as_percent": -2.4}, "search_by_charge": {"+1": "It found no state more than 0.05 eV lower."}}}, "HSE06": {"method": {"name": "HSE06 supercell at one k-point, with the atoms relaxed from where r²SCAN left them after a search in PBEsol, and corrected for its size, with r²SCAN's changes of energy in a larger supercell of 144 atoms", "program": "Our DFT code, after the semilocal runs in VASP 6.6.1, with our own scripts for the search, the relaxations and the size correction", "known_error": "As it's run here, against 33 measured levels of 4d and 5d metals on a site (21 in Si or Ge), this method was 0.12 eV off on average, or 10% of the gap (32% at worst), and mostly too high, where guessing mid-gap is 26% off. Any that it didn't find in the gap (6) count as at its edge. That passed our mark. The tests of the method as it's run here weren't blind: the calculation, and our rules for which values count, were refined after results on those cases had been seen, though nothing was fitted to them."}, "values": {"host_band_gap_eV": 2.23, "stable_charges": [1, 0], "further_charges_may_be_stable": true, "transition_levels": [{"charges": "+1/0", "rests_on": "a hydrogen-like model with r²SCAN's band mass", "above_valence_band_eV": 2.19, "below_conduction_band_eV": 0.04, "kind": "shallow donor"}]}}, "DD-RSH-CAM": {"method": {"name": "DD-RSH-CAM supercell at one k-point, with the atoms relaxed from where r²SCAN left them after a search in PBEsol, and corrected for its size, with r²SCAN's changes of energy in a larger supercell of 144 atoms", "program": "Our DFT code, after the semilocal runs in VASP 6.6.1, with our own scripts for the search, the relaxations and the size correction", "known_error": "As it's run here, against 31 measured levels of 4d and 5d metals on a site (21 in Si or Ge), this method was 0.17 eV off on average, or 13% of the gap (32% at worst), and mostly too high, where guessing mid-gap is 25% off. Any that it didn't find in the gap (6) count as at its edge. That passed our mark. It gave no value for 2 more. The tests of the method as it's run here weren't blind: the calculation, and our rules for which values count, were refined after results on those cases had been seen, though nothing was fitted to them."}, "values": {"host_band_gap_eV": 2.44, "stable_charges": [1, 0], "further_charges_may_be_stable": true, "transition_levels": [{"charges": "+1/0", "rests_on": "a hydrogen-like model with r²SCAN's band mass", "above_valence_band_eV": 2.4, "below_conduction_band_eV": 0.04, "kind": "shallow donor"}]}}}, "agreement": "The functionals r²SCAN, HSE06 and DD-RSH-CAM agree that this defect can turn positive (a donor level), and that it is stable at a charge of +1 and 0. A level counts here however deep it is, and needn't dope the crystal. Further charges may be stable in each. The one level that can be compared is (+1/0): r²SCAN, HSE06 and DD-RSH-CAM make it shallow by the same hydrogen-like model, and differ by under 1% of the gap. These results aren't independent: the hybrids start from r²SCAN's structures and spins, or from each other's, and try no other charge, and r²SCAN takes HSE06's band edges.", "formation_energy_from_the_elements_in_mid_gap": {"about": "The guest comes from its element at 0 K, and any atom that it replaces returns to its own, so no compound limits their chemical potentials. The Fermi level is in the middle of HSE06's gap, and each method has its own lowest charge there. The elements have r²SCAN's structures and magnetic orders in each method, but for weak moments and moves worth under 0.05 eV, and any change that r²SCAN found in a larger supercell is added in each. Unless it's noted otherwise, the r²SCAN and rev-vdW-DF2 values are VASP's, shifted by our DFT code's difference from it on single points in r²SCAN. The HSE06 value comes from the same code and supercells as its levels, with no dispersion forces. The rev-vdW-DF2 value comes from single points in VASP on r²SCAN's structures and spins, at each charge within 0.5 eV of the lowest in r²SCAN. HSE06's and rev-vdW-DF2's formation energies haven't been checked against measurements. HSE06's value rests on elemental Ta, and a hybrid is poorly suited to a metal with partly filled d bands.", "r²SCAN": {"program": "VASP, shifted towards our DFT code", "charge": 1, "energy_eV": 1.88}, "HSE06": {"program": "our DFT code", "charge": 1, "energy_eV": 2.08, "by_charge_with_fermi_level_at_valence_band_top_eV": {"+1": 0.96}}, "rev-vdW-DF2": {"program": "VASP, shifted towards our DFT code", "charge": 1, "energy_eV": 2.16}, "agreement": {"on_the_sign": "they agree", "spread_eV": 0.28, "spread_as_percent_of_the_mean_size": 14}}, "explaining_quantities": {"about": "These are for the first supercell, and the charges that came out stable, except those whose energy is only an estimate. Each functional relaxes from the last one's structure, and stops once it's predicted to gain under 8 meV more (16 in r²SCAN, after its first step), so distances may be a few hundredths of an Å off its own minimum, or still the last one's. One k-point can split bonds that should be equal, by as much as 6% for a soft centre in a narrow gap, and so a splitting of that size doesn't show a real distortion. A guest's move off its site may be false too. Orbitals are Kohn–Sham ones at the supercell's one k-point, which misses the band edges, and count from that functional's own valence-band top with no correction for the cell's charge, so they aren't transition levels. The nearest atoms needn't all be bonded.", "host_band_edges_on_r²SCAN's_structure_with_the_mean_potentials_aligned": {"r²SCAN": {"valence_band_top_eV": 0.0, "conduction_band_bottom_eV": 1.72}, "HSE06": {"valence_band_top_eV": -0.49, "conduction_band_bottom_eV": 1.74}}, "host_static_permittivity_in_r²SCAN_principal_values": [9.9, 9.9, 9.9], "r²SCAN": {"moments_and_shares": "within VASP's atomic spheres", "nearest_atoms_of_the_replaced_atom_Å": {"C": [1.89, 1.89, 1.89, 1.89]}, "by_charge": {"+1": {"no_atom_moved_in_this_functional": true, "nearest_atoms_Å": {"C": [2.02, 2.02, 2.02, 2.02]}, "guest_off_its_site_Å": 0.01, "largest_move_of_a_host_atom_Å": 0.14, "the_cell's_moment_μB": 0, "highest_filled_orbital": {"eV": -0.26, "percent_on_the_guest": 2}, "lowest_empty_orbital": {"eV": 2.25, "percent_on_the_guest": 21}}}}, "HSE06": {"moments_and_shares": "Hirshfeld's and Voronoi's, in our DFT code", "nearest_atoms_of_the_replaced_atom_Å": {"C": [1.89, 1.89, 1.89, 1.89]}, "by_charge": {"+1": {"nearest_atoms_Å": {"C": [2.01, 2.01, 2.01, 2.01]}, "guest_off_its_site_Å": 0.01, "largest_move_of_a_host_atom_Å": 0.13, "the_cell's_moment_μB": 0, "highest_filled_orbital": {"eV": -0.27, "percent_on_the_guest": 1}, "lowest_empty_orbital": {"eV": 2.79, "percent_on_the_guest": 6}}}}, "DD-RSH-CAM": {"moments_and_shares": "Hirshfeld's and Voronoi's, in our DFT code", "nearest_atoms_of_the_replaced_atom_Å": {"C": [1.89, 1.89, 1.89, 1.89]}, "by_charge": {"+1": {"nearest_atoms_Å": {"C": [2.02, 2.01, 2.02, 2.02]}, "guest_off_its_site_Å": 0.01, "largest_move_of_a_host_atom_Å": 0.13, "the_cell's_moment_μB": 0, "highest_filled_orbital": {"eV": -0.28, "percent_on_the_guest": 1}, "lowest_empty_orbital": {"eV": 3.03, "percent_on_the_guest": 6}}}}}, "structure": {"host": {"relaxed_in": "r²SCAN", "relaxed_by": "our DFT code", "cell": {"a": 4.357}, "sites": [["Si", "4a", 0, 0, 0], ["C", "4c", 0.25, 0.25, 0.25]], "starting_structure": "a measured one from the Crystallography Open Database"}, "defect_in_r²SCAN": {"supercell_vectors_Å": [[0.0, -4.357, 8.713], [8.713, 0.0, 4.357], [-4.357, 8.713, 0.0]], "the_16_nearest_atoms_from_the_guest_by_charge_Å": {"+1": [["C", -1.16, -1.17, 1.16], ["C", 1.16, -1.17, -1.16], ["C", -1.17, 1.16, -1.17], ["C", 1.17, 1.16, 1.17], ["Si", -0.01, 2.21, 2.21], ["Si", -2.21, 0.01, 2.21], ["Si", 2.2, 0.0, -2.21], ["Si", 2.21, 2.2, -0.01], ["Si", -2.21, 2.21, 0.01], ["Si", 0.01, 2.21, -2.21], ["Si", -2.21, -2.21, -0.01], ["Si", -2.21, -0.02, -2.21], ["Si", -0.01, -2.22, -2.21], ["Si", 2.21, -0.02, 2.21], ["Si", 2.21, -2.22, 0.01], ["Si", 0.01, -2.22, 2.21]]}}}, "notes": {"on all the methods": ["Charges from +1 to −1 were calculated, in a supercell of 72 atoms whose images lie 9.7 Å apart. There, at one mean-value k-point, away from Γ, VASP relaxed 18 defect structures with PBEsol, and then, with r²SCAN, the best at each charge that the defect held. A relaxation stops, often at its first step in the second functional, once it is predicted to gain under 4 meV more in the first or 8 meV in the second (16 after its first step), and that gain is counted. One that runs out of steps may have up to 50 meV left. The size correction (after Kumagai and Oba) uses a static permittivity of 9.9. Of the structures in PBEsol, 8 began from random distortions, at charges of +1 and 0. Where PBEsol left other forms near the best there, the lowest few were relaxed in r²SCAN too. That stage found no clearly lower state that is counted.", "Only the nearest neighbours are listed, so longer bonds may be left out.", "Every value leaves out spin–orbit coupling, which in r²SCAN hardly changes the host's gap. It is strong in the 5d shell of Ta, so any level or spin that involves that shell is less sure.", "The host was relaxed with its symmetry kept. On a coarser k-mesh that both codes took, VASP's gap with the supercell's PAW files differs from our DFT code's in HSE06 by +0.004 eV (+0.2%), and in DD-RSH-CAM by +0.025 eV (+1.0%).", "DD-RSH-CAM's share of exact exchange comes from the electronic permittivity in r²SCAN, and wasn't made self-consistent. Fitted to the screening in the random-phase approximation on r²SCAN's bands, its inverse range is 1.45 Å⁻¹.", "The search can still miss a lower structure. In 91 settled defects of a random sample, twelve further random starting structures at each charge that they held lowered the least energy at some Fermi level by over 0.1 eV in 11, in r²SCAN's first supercell. The median of those falls was 0.4 eV (17% of the gap), and the largest 1.9 eV. Counting unstable charges too, 27 of 424 states fell by over 0.1 eV. This record's values include no such further random structures.", "To scale any error here, 0.1 eV is 4.5% of this crystal's gap in HSE06. The tests and other runs of ours that the methods' notes cite mostly used earlier builds of the programs."], "on r²SCAN": ["Aligned by the mean electrostatic potential, HSE06's valence-band top lies 0.49 eV below r²SCAN's, and its conduction-band bottom 0.01 eV above r²SCAN's, whose gap is 1.72 eV with the supercell's settings. Unless it is said below, a deep level stays put while those edges move, so its depth changes by that edge's shift.", "With r²SCAN, VASP also relaxed the states that are stable or nearly so in a larger supercell, of 144 atoms whose images lie 12.7 Å apart, and corrected them likewise. That changed their energies by −0.01 eV at +1. The results include those changes, while the structures are the first cell's. Any other charge takes the change of the nearest one that was repeated. Counting from the valence-band top, the first cell alone gave (+1/0) shallow, about 0.041 eV from the conduction-band bottom by a hydrogen-like model.", "The level (+1/0) is shallow: no deeper state of its electron was found by a search that began in PBEsol, and a hydrogen-like model with a calculated band mass of 0.29 free-electron masses binds it by roughly 0.041 eV.", "At a charge of +1, it has 4 C at 2.02 Å, where Si had 4 C at 1.89 Å.", "Where Ta has a partly filled d or f shell, its levels are less sure, since r²SCAN misplaces such a shell. At a charge of −1 the extra electrons spread widely from each of the search's usual starting structures that settled in PBEsol, whose conduction band lies too low. So three distorted starting structures were relaxed again at a k-point where that band lies 0.87 eV higher. None gave a settled structure with those electrons localised in the gap. A DX centre isn't ruled out.", "With the Fermi level at the valence-band top, the formation energy is 6.97 eV at a charge of −1. By these runs that charge is never stable, and in a larger cell the defect may not keep it.", "The chemical potentials rest on energies at 0 K in r²SCAN, by our DFT code, of the elements, the host and any competing phases, each relaxed within its symmetry and searched for lower magnetic states in small cells. Those phases were picked from lists of known and predicted crystals by earlier calculations and learned potentials' estimates, so one may have been missed. Unmeasured cells that seem to be only the host with a little of the guest weren't counted.", "The formation energy depends only on the difference between the two chemical potentials, and other pairs may give the same."], "on HSE06": ["Our DFT code then relaxed the perfect cell and three of the defect's structures in HSE06, on the same lattice. The perfect cell's atoms hardly moved. The valence-band top is the perfect cell's highest level, moved by HSE06's step from its k-point to the true top, and the gap of 2.2 eV is HSE06's by our DFT code.", "At each structure's end our DFT code searched for a lower electronic state, with the net spin free. The atoms were held in that search, so it can miss a state that is lower only once they have moved. For the states that count it found none more than 0.03 eV lower.", "With r²SCAN, VASP also relaxed the states that are stable or nearly so in a larger supercell, of 144 atoms whose images lie 12.7 Å apart, and corrected them likewise. That changed their energies by −0.01 eV at +1. HSE06 wasn't run in that cell, and its energies at those charges are given the same changes. Any other charge takes the change of the nearest one that was repeated.", "As the Fermi level rises through the gap, the defect's charge goes from +1 to 0. (+1/0) is shallow: no deeper state of its electron was found, and a hydrogen-like model with a calculated band mass of 0.29 free-electron masses binds it by roughly 0.041 eV. No negative state was found to be stable in the gap (though the crossing (+1/−1) lies only 0.38 eV inside the conduction band).", "Counting from the valence-band top, the study from r²SCAN's energies, in the same gap, has (+1/0) shallow, about 0.041 eV from the conduction-band bottom by a hydrogen-like model.", "At a charge of +1, it has 4 C at 2.01 Å, where Si had 4 C at 1.89 Å.", "The defect's own relaxation in HSE06 gained 0.00 eV at +1, 0.00 eV at 0 and 0.00 eV at −1.", "Where Ta has a partly filled d or f shell, its levels are less sure, since its starting structures and spins come from semilocal functionals, and a hybrid too can misplace such a shell. At a charge of −1 the extra electrons spread widely from each of the search's usual starting structures that settled in PBEsol, whose conduction band lies too low. So three distorted starting structures were relaxed again at a k-point where that band lies 0.87 eV higher. None gave a settled structure with those electrons localised in the gap. A DX centre isn't ruled out.", "A shallow level's depth isn't the hybrid's own, since the model takes the mass and permittivity that the study in r²SCAN used."], "on DD-RSH-CAM": ["Our DFT code then relaxed the perfect cell and three of the defect's structures in DD-RSH-CAM, on the same lattice. The perfect cell's atoms hardly moved. The valence-band top is the perfect cell's highest level, moved by DD-RSH-CAM's step from its k-point to the true top, and the gap of 2.4 eV is DD-RSH-CAM's by our DFT code. DD-RSH-CAM's share of exact exchange falls from 100% at short range to 15% at long range, which is the inverse of the crystal's electronic permittivity, and is half way between at 0.3 Å.", "At each structure's end our DFT code searched for a lower electronic state, with the net spin free. The atoms were held in that search, so it can miss a state that is lower only once they have moved. For the states that count it found none more than 0.03 eV lower.", "With r²SCAN, VASP also relaxed the states that are stable or nearly so in a larger supercell, of 144 atoms whose images lie 12.7 Å apart, and corrected them likewise. That changed their energies by −0.01 eV at +1. DD-RSH-CAM wasn't run in that cell, and its energies at those charges are given the same changes. Any other charge takes the change of the nearest one that was repeated.", "As the Fermi level rises through the gap, the defect's charge goes from +1 to 0. (+1/0) is shallow: no deeper state of its electron was found, and a hydrogen-like model with a calculated band mass of 0.29 free-electron masses binds it by roughly 0.041 eV. No negative state was found to be stable in the gap (though the crossing (+1/−1) lies only 0.26 eV inside the conduction band).", "Counting from the valence-band top, the study from r²SCAN's energies, in HSE06's gap of 2.2 eV, has (+1/0) shallow, about 0.041 eV from the conduction-band bottom by a hydrogen-like model.", "At a charge of +1, it has 4 C at 2.02 Å, where Si had 4 C at 1.89 Å.", "The defect's own relaxation in DD-RSH-CAM gained 0.00 eV at +1, 0.01 eV at 0 and 0.00 eV at −1.", "Where Ta has a partly filled d or f shell, its levels are less sure, since its starting structures and spins come from semilocal functionals, and a hybrid too can misplace such a shell. At a charge of −1 the extra electrons spread widely from each of the search's usual starting structures that settled in PBEsol, whose conduction band lies too low. So three distorted starting structures were relaxed again at a k-point where that band lies 0.87 eV higher. None gave a settled structure with those electrons localised in the gap. A DX centre isn't ruled out.", "A shallow level's depth isn't the hybrid's own, since the model takes the mass and permittivity that the study in r²SCAN used."]}, "run_times": ["HSE06 single point, with a search for lower states, in our DFT code (72 atoms): 85 s on 8 vCPUs (AMD EPYC).", "HSE06 relaxation, with a search for lower states, in our DFT code (72 atoms): 34 s on 8 vCPUs (AMD EPYC).", "HSE06 band edges of the host in our DFT code (2 atoms): 5 s on 16 vCPUs (AMD EPYC).", "HSE06 relaxation, with a search for lower states, in our DFT code, 3 runs (72 atoms): 18 to 29 s each on one H200.", "DD-RSH-CAM single point, with a search for lower states, in our DFT code (72 atoms): 107 s on 8 vCPUs (AMD EPYC).", "DD-RSH-CAM relaxation, with a search for lower states, in our DFT code (72 atoms): 48 s on 8 vCPUs (AMD EPYC).", "DD-RSH-CAM band edges of the host in our DFT code (2 atoms): 7 s on 16 vCPUs (AMD EPYC).", "DD-RSH-CAM relaxation, with a search for lower states, in our DFT code, 3 runs (72 atoms): 19 to 35 s each on one H200.", "HSE06 single point of a reference in our DFT code, 2 runs (1 to 2 atoms): 7 to 18 s each on 8 vCPUs (AMD EPYC).", "r²SCAN single point, with a search for lower states, in our DFT code, 2 runs (72 atoms): 29 to 36 s each on 8 vCPUs (AMD EPYC, Intel Xeon).", "r²SCAN single point of a reference in our DFT code, 2 runs (1 to 2 atoms): 2 to 4 s each on 8 vCPUs (AMD EPYC)."]}